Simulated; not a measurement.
{"formula": "ZrSe3", "space_group": "Cmcm", "property": "Bader charges", "method": {"name": "r²SCAN+rVV10, with Bader's analysis of the density", "program": "our DFT code", "known_error": "In our tests on over 100 crystals, our DFT code's and VASP's mean charges of an element differed by 0.01 e in the median, and by about 0.3 e at most, in perchlorates, where our DFT code's match a calculation with all the electrons."}, "notes": ["Sites are numbered by element in the order of the structure's list, and are given only where an element's atoms differ by 0.05 e or more.", "A Bader charge is not an oxidation state: in a salt it's usually smaller, and in an alloy it also counts how the atoms share the space.", "Our own script averages the atoms' charges, and gives any maximum of the density on a bond between two like atoms of a non-metal or metalloid to those atoms."], "caution": "The crystal's structure or ground state is in some doubt; see the notes after the results.", "structure": {"cell": {"a": 5.436, "b": 19.131, "c": 3.763}, "sites": [["Zr", "4c", 0, 0.173, 0.25], ["Se", "4c", 0, 0.7232, 0.25], ["Se", "8g", 0.2162, 0.9121, 0.25]], "relaxed_in": "r²SCAN+rVV10", "starting_structure": "a calculated one from the Alexandria database"}, "values": {"mean_charges_e": {"Zr": 1.97, "Se": -0.66}, "charges_of_unlike_sites_e": {"Se1": -1.04, "Se2": -0.46}, "mean_basin_volumes_Å3": {"Zr": 13.2, "Se": 28.2}}, "ground_state": {"method": "r²SCAN+rVV10", "program": "our DFT code", "energy_above_hull_meV_per_atom": 6, "magnetic_order": "none"}, "notes_on_the_results": {"notes": ["The remaining notes are on the crystal's structure and ground state.", "The crystal lies 6 meV per atom above another structure of this formula, a measured one (COD 1538873) in space group P2_1/m.", "At its size, the gap in r²SCAN+rVV10 is typically 20 to 40% too narrow, by our tests, and can be under half the real one."]}, "run_times": {"this_property": ["Our DFT code, r²SCAN+rVV10 single point with Bader charges (8 atoms, 192 k-points): 18 s on 4 vCPUs (AMD EPYC)."]}}